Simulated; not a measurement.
{"formula": "Er5Ru2O12", "space_group": "C2/m", "property": "refractive index and optical absorption", "method": {"name": "r²SCAN by independent particles, moved to HSE06's gap, without excitons, local fields, phonons or spin–orbit coupling", "program": "our DFT code", "known_error": "We have no test on magnets or with 4f electrons held in the core, and in our tests on 54 other crystals with direct gaps over 1.2 eV, it missed the refractive index measured below the gap by 3% on average."}, "notes": ["In a magnet one shift for all transitions is crude, and those within an ion's own shell, which colour many such crystals, are missing. The 4f electrons of Er are held in the core, so every transition from or to them is missing, and the real crystal can absorb light below these onsets.", "The onsets share the error of HSE06's gap. In our one test on a magnet of a 4d or 5d metal HSE06's gap was about 2 eV wider than the measured one, and in 44 magnetic insulators of 3d metals it missed by 0.7 eV on average.", "The remaining notes are on the crystal's structure and ground state.", "Er is calculated as trivalent, with its 4f electrons held in the core, so their moment and levels are left out. Its PAW file is pslibrary's, regenerated with an added f projector that was set by agreement with VASP.", "r²SCAN can choose the wrong magnetic order, or give one to a crystal that really has none."], "caution": "The crystal's structure or ground state is in some doubt; see the notes after the results.", "values": {"refractive_index_at_long_wavelengths": 2.26, "electronic_permittivity": 5.1, "refractive_index_at_589_nm": 2.47, "refractive_index_at_589_nm_by_polarisation": {"along c": 2.19, "perpendicular to the bc plane": 2.45, "along b": 2.75}, "birefringence_at_long_wavelengths": 0.264, "birefringence_at_589_nm": 0.559, "abbe_number": null, "onset_of_direct_absorption_at_1_per_μm_eV": 2.46, "onset_above_band_gap_eV": 0.14, "onset_of_direct_absorption_at_10_per_μm_eV": 2.58, "direct_absorption_at_589_nm_per_μm": 0, "efficiency_of_an_ideal_solar_cell_0.5_μm_thick_by_direct_absorption_percent": 13.1}, "structure": {"cell": {"a": 12.166, "b": 5.734, "c": 7.241, "beta": 107.52}, "sites": [["Er", "2a", 0, 0, 0], ["Er", "4i", 0.3022, 0, 0.1394], ["Er", "4i", 0.3105, 0, 0.6725], ["Ru", "4h", 0, 0.236, 0.5], ["O", "4i", 0.0005, 0, 0.3047], ["O", "4i", 0.4995, 0, 0.3144], ["O", "8j", 0.1532, 0.2511, 0.0738], ["O", "8j", 0.1653, 0.2593, 0.5841]], "relaxed_in": "r²SCAN", "starting_structure": "a calculated one from the Alexandria database"}, "ground_state": {"method": "r²SCAN", "program": "our DFT code", "energy_above_hull_meV_per_atom": 0, "magnetic_order_without_4f_moments": "antiferromagnetic"}, "notes_on_the_results": {"notes": ["Every transition is moved up by 1.03 eV, which makes the least direct gap 2.33 eV, as in HSE06. That is also its band gap, to within 0.02 eV.", "The transition across r²SCAN's least direct gap is forbidden or nearly so: its Kane energy 2|p|²/m is under 0.01 eV. No transition at that point up to 3.0 eV higher has a mean Kane energy of 1 eV.", "Some polarisation reaches 1 per μm at 2.44 eV, and at 2.63 eV all of them do, a spread of 0.19 eV. The first polarisation lies at 24° from b and the last nearly perpendicular to the ab plane, 83° apart.", "Up to 9 eV, the mean ε₂, smoothed by 0.1 eV, has peaks of 3.5 at 2.7 eV, 3.9 at 3.9 eV and 5.1 at 7.9 eV.", "The mean index rises by 0.6634 from 656 to 486 nm, for an Abbe number of 2.2, which doesn't count, since the crystal absorbs at or near those wavelengths.", "Sunlight (AM1.5G) offers 8.7 mA/cm² above the band gap of 2.32 eV, of which a film 500 nm thick on a mirror, with no reflection at its front, absorbs 7.1. With only the radiative loss of a perfect absorber with that gap, a film's efficiency would be 13.1%.", "The remaining notes are on the crystal's structure and ground state.", "Without a U, the gap in r²SCAN of a compound with moments on an open d shell can be several times too narrow.", "The ground state leaves out spin–orbit coupling, which is strong on Ru, and can change or remove the moments, and with them the order and any gap."]}, "run_times": {"this_property": ["Our DFT code, HSE06 single point with band energies (38 atoms, 18 k-points, bands at 8 k-points, spin-polarised): 19 min on 32 vCPUs (Intel Xeon).", "Our DFT code, r²SCAN single point with independent-particle optics (38 atoms, 200 k-points, 336 bands, k·p interpolation between the k-points, spin-polarised): 12 min on 16 vCPUs (Intel Xeon).", "Our DFT code, r²SCAN single point with independent-particle optics (38 atoms, 200 k-points, 1 k-point for the optics, 118 empty bands, spin-polarised): 6.4 min on 16 vCPUs (Intel Xeon).", "Together these used 15 vCPU-hours."]}}